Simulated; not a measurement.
{"formula": "LuRh2", "space_group": "Fd-3m", "property": "Bader charges", "method": {"name": "r²SCAN, with Bader's analysis of the density", "program": "our DFT code", "known_error": "In our tests on over 100 crystals, our DFT code's and VASP's mean charges of an element differed by 0.01 e in the median, and by about 0.3 e at most, in perchlorates, where our DFT code's match a calculation with all the electrons."}, "notes": ["A Bader charge is not an oxidation state: in a salt it's usually smaller, and in an alloy it also counts how the atoms share the space.", "Our own script averages the atoms' charges, and gives any maximum of the density on a bond between two like atoms of a non-metal or metalloid to those atoms.", "Electrons between the atoms, as in an electride, count as an atom's unless the density has a maximum there."], "structure": {"origin_choice": 2, "cell": {"a": 7.415}, "sites": [["Lu", "8a", 0.125, 0.125, 0.125], ["Rh", "16d", 0.5, 0.5, 0.5]], "relaxed_in": "r²SCAN", "starting_structure": "a measured one from the Crystallography Open Database"}, "values": {"mean_charges_e": {"Lu": 1.62, "Rh": -0.81}, "mean_basin_volumes_Å3": {"Lu": 14.1, "Rh": 18.4}}, "ground_state": {"method": "r²SCAN", "program": "our DFT code", "energy_above_hull_meV_per_atom": 0, "magnetic_order": "none"}, "run_times": {"this_property": ["Our DFT code, r²SCAN single point with Bader charges (6 atoms, 1,024 k-points): 11 s on 4 vCPUs (AMD EPYC)."]}}